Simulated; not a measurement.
{"formula": "La2IrSn2", "space_group": "C2/m", "property": "Mössbauer parameters", "of": {"nucleus": "119Sn"}, "method": {"name": "r²SCAN", "program": "dft", "known_error": "In our tests its isomer shifts missed 27 measured ones by 0.12 mm/s on average, and its splittings were typically a quarter off, and too large for tin(II)."}, "notes": ["The parameters are for atoms at rest. Velocities are for the γ ray of 23.87 keV. The splitting has the sign of eQVzz, for the excited level's tabulated quadrupole moment Q of −132 mb (Stone, IAEA, INDC(NDS)-0833, 2021). A site's number counts its element's sites in the structure's order.", "The isomer shift is against CaSnO₃ or SnO₂, from the density at the nucleus by a straight line that is fitted to the measured shifts of 27 sites. How well it ranks similar crystals hasn't been tested.", "Spin–orbit coupling is left out, which can move the gradients at and beside Ir and Sn. In our tests it moved some heavy elements' by next to nothing, and Bi's in Bi₂Se₃ by over half."], "values": {"sites": {"Sn1": {"isomer_shift_mm_per_s": 1.84, "quadrupole_splitting_mm_per_s": -1.56, "Vzz_1e21_V_per_m2": 18.8, "asymmetry": 0.09, "Vzz_axis": "at 80° to its shortest bond (to Ir)"}, "Sn2": {"isomer_shift_mm_per_s": 1.87, "quadrupole_splitting_mm_per_s": -1.29, "Vzz_1e21_V_per_m2": 15.6, "asymmetry": 0.08, "Vzz_axis": "along c (towards a neighbouring Sn)"}}, "mean_isomer_shift_mm_per_s": 1.86}, "structure": {"cell": {"a": 11.556, "b": 4.624, "c": 11.407, "beta": 116.37}, "sites": [["La", "4i", 0.0015, 0, 0.1676], ["La", "4i", 0.1927, 0, 0.6291], ["Ir", "4i", 0.2736, 0, 0.1722], ["Sn", "4i", 0.3347, 0, 0.9521], ["Sn", "4i", 0.4833, 0, 0.6206]], "relaxed_in": "r²SCAN", "starting_structure": "a calculated one from the Alexandria database"}, "ground_state": {"method": "r²SCAN", "program": "dft", "energy_above_hull_meV_per_atom": 19, "magnetic_order": "none"}, "notes_on_the_results": {"notes": ["By Löwdin's projections, Sn1's valence shell holds 1.40 s and 2.82 p electrons, of which the p orbital along the axis of Vzz holds 0.83 electrons, and the two across it 0.99 each on average; Sn2's valence shell holds 1.36 s and 3.04 p electrons, of which the p orbital along the axis of Vzz holds 0.86 electrons, and the two across it 1.09 each on average. These counts move charge from anions to cations, so they compare only between sites with like neighbours, and to about 0.03 electron. In our tests such counts followed large changes of a gradient, but not always those of about 10%. In a few test crystals an s electron was worth about +3.6 mm/s of shift, and a p electron −0.4."]}, "run_times": {"this_property": ["r²SCAN single point with electric field gradients, 2 runs (10 atoms): 29 s (800 k-points) and 47 s (1,512 k-points) on 16 vCPUs (AMD EPYC).", "r²SCAN single point (10 atoms, 384 k-points): 21 s on 16 vCPUs (AMD EPYC).", "Together these used 26 vCPU-minutes."]}}